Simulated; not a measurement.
{"formula": "Si2Te", "space_group": "Cmcm", "property": "phonon spectrum", "method": {"name": "harmonic phonons by finite displacements in r²SCAN+rVV10", "program": "The DFT code for the forces and phonopy 4.13 for the interpolation, with our own scripts for the force constants and sums", "known_error": "In our tests on crystals that r²SCAN makes metals without moments, the entropy at 298 K was typically 2% from the measured one and at worst 13% too low (13 crystals), the highest optical frequency at Γ, without any longitudinal shift, typically 4% and at worst 14% (14), and the zone's boundary wasn't tested."}, "notes": ["The force constants are from frozen waves at 6 distinct wavevectors, on a superlattice that is at least 7 Å across. The softest waves were calculated again with more k-points.", "The electrons are smeared by 0.15 eV, which weakens any anomaly that comes from the Fermi surface.", "The sums over the modes are given whether or not the crystal survives to each temperature, and leave out anharmonicity, thermal expansion and the electrons' part.", "The k-points can move a metal's low modes far: in our tests a denser mesh raised one by half in one metal, and made a large imaginary one real in another.", "An instability that the Fermi surface causes between the calculated wavevectors could be missed, as could a weak one to a uniform strain.", "The Debye temperature is that of a Debye spectrum with the same mean frequency, and can lie far from the usual one, which rests on the sound waves.", "Wavevectors q are in the reciprocal axes of the conventional cell. After ≡ comes the shortest equivalent one.", "The values leave out spin–orbit coupling."], "caution": "Some of these results are doubtful; see the notes after them.", "values": {"has_imaginary_modes": null, "highest_frequency_cm-1": 495, "optical_frequencies_at_gamma_cm-1": [35, 46, 72, 91, 95, 139, 232, 316, 320, 377, 448, 450, 478, 485, 495], "frequencies_at_zone_boundary_cm-1": {"q = (1, 0, 0) ≡ (0, 1, 0)": [8, 20, 32, 35, 61, 67, 88, 90, 139, 229, 316, 320, 379, 448, 449, 478, 482, 493], "q = (1, 0, 1/2) ≡ (0, 1, 1/2)": [14, 14, 84, 84, 96, 96, 109, 109, 223, 223, 354, 354, 391, 391, 461, 461, 472, 472], "q = (0, 0, 1/2)": [19, 19, 75, 75, 93, 93, 114, 114, 223, 223, 351, 351, 397, 397, 461, 461, 473, 473], "q = (1/2, 1/2, 0)": [52, 54, 66, 82, 88, 97, 128, 166, 269, 316, 323, 332, 338, 390, 436, 448, 472, 475], "q = (1/2, 1/2, 1/2)": [87, 87, 89, 89, 108, 108, 178, 178, 263, 263, 354, 354, 376, 376, 421, 421, 447, 447]}, "dispersion_cm-1": {"(ζ, 0, 0)": {"ζ = 0": [0, 0, 0, 35, 46, 72, 91, 95, 139, 232, 316, 320, 377, 448, 450, 478, 485, 495], "ζ = 1/4*": [39, 45, 63, 68, 70, 74, 134, 166, 187, 257, 318, 319, 356, 426, 449, 476, 477, 477], "ζ = 1/2*": [52, 54, 65, 81, 90, 96, 128, 166, 269, 316, 323, 334, 336, 390, 436, 448, 472, 475], "ζ = 3/4*": [39, 52, 59, 60, 74, 75, 134, 162, 189, 254, 318, 320, 356, 425, 450, 475, 476, 477], "ζ = 1": [8, 20, 32, 35, 61, 67, 88, 90, 139, 229, 316, 320, 379, 448, 449, 478, 482, 493]}, "(0, ζ, 0)": {"ζ = 0": [0, 0, 0, 35, 46, 72, 91, 95, 139, 232, 316, 320, 377, 448, 450, 478, 485, 495], "ζ = 1/4*": [5, 11, 12, 30, 50, 72, 91, 94, 139, 232, 316, 320, 377, 448, 450, 478, 485, 494], "ζ = 1/2*": [9, 22, 24, 24, 55, 70, 90, 92, 139, 231, 316, 320, 378, 448, 449, 478, 484, 494], "ζ = 3/4*": [9, 20, 29, 32, 59, 68, 89, 90, 139, 230, 316, 320, 379, 448, 449, 478, 483, 493], "ζ = 1": [8, 20, 32, 35, 61, 67, 88, 90, 139, 229, 316, 320, 379, 448, 449, 478, 482, 493]}, "(0, 0, ζ)": {"ζ = 0": [0, 0, 0, 35, 46, 72, 91, 95, 139, 232, 316, 320, 377, 448, 450, 478, 485, 495], "ζ = 1/8*": [19, 23, 35, 46, 50, 81, 87, 92, 166, 228, 322, 327, 371, 445, 450, 478, 482, 493], "ζ = 1/4*": [20, 34, 54, 58, 66, 94, 95, 100, 209, 219, 338, 341, 361, 432, 456, 473, 474, 488], "ζ = 3/8*": [14, 28, 59, 83, 85, 94, 97, 118, 217, 229, 345, 351, 374, 416, 464, 464, 467, 482], "ζ = 1/2": [19, 19, 75, 75, 93, 93, 114, 114, 223, 223, 351, 351, 397, 397, 461, 461, 473, 473]}}, "density_of_states": {"bin_width_cm-1": 25, "percent_of_modes": [1, 4, 12, 14, 4, 3, 5, 2, 3, 4, 2, 1, 3, 8, 5, 3, 2, 6, 13, 4]}, "mean_frequency_cm-1": 248, "mean_frequency_by_element_cm-1": {"Si": 324, "Te": 97}, "debye_temperature_of_the_mean_frequency_K": 477, "widest_gap_cm-1": 0, "zero_point_energy_meV_per_atom": 46.2, "vibrational_free_energy_meV_per_atom": {"50 K": 45, "100 K": 41, "200 K": 24, "298 K": -2, "600 K": -122, "1000 K": -339}, "vibrational_entropy_J_per_K_mol_atoms": {"50 K": 4.7, "100 K": 11.1, "200 K": 21.6, "298 K": 29.6, "600 K": 45.6, "1000 K": 58.0}, "isochoric_heat_capacity_J_per_K_mol_atoms": {"50 K": 6.9, "100 K": 11.9, "200 K": 18.5, "298 K": 21.4, "600 K": 24.0, "1000 K": 24.6}, "isochoric_specific_heat_at_298_K_J_per_g_K": 0.35, "mean_on_site_force_constant_N_per_m": {"Si": 203, "Te": 113}, "rms_displacement_along_one_axis_at_298_K_Å": null, "rms_displacement_along_one_axis_at_0_K_Å": null, "rms_displacement_by_axis_at_298_K_Å": null}, "structure": {"cell": {"a": 3.975, "b": 20.417, "c": 3.83}, "sites": [["Si", "4c", 0, 0.0336, 0.25], ["Si", "4c", 0, 0.5973, 0.25], ["Te", "4c", 0, 0.322, 0.25]], "relaxed_in": "r²SCAN+rVV10", "starting_structure": "a calculated one from the Alexandria database"}, "ground_state": {"method": "r²SCAN+rVV10", "program": "dft", "energy_above_hull_meV_per_atom": 53, "magnetic_order": "none"}, "notes_on_the_results": {"notes": ["No mode is imaginary at the wavevectors that were calculated. Between them the interpolation dips to 5i cm⁻¹ in a few modes, which is probably its own error.", "The mode of 8 cm⁻¹ at the zone-boundary point q = (1, 0, 0) ≡ (0, 1, 0) is within the calculation's noise of zero, and so might be imaginary.", "The zone's boundary is listed only where a wave doubles the cell. The softest mode there has 95% of its kinetic energy on Te, and moves the atoms mostly along a. Te moves furthest.", "The spectrum has no gap wider than 6 cm⁻¹.", "The displacements are unsettled and may be far off, and the sums at 50 to 200 K are less sure than the rest, since they rest on the longest waves, which the interpolation makes too soft.", "It's calculated as a metal, without LO–TO splitting, so if the real crystal has a gap, the top of each band of modes may be too low.", "The dispersion's lines are in the reciprocal axes of the conventional cell, and run from Γ up to the wave that doubles the primitive cell. A point with * is interpolated, which is least sure for the lowest branches, and can make a real mode imaginary. On a superlattice under 10 Å across, a low mode with * can be off by half or more, as one was in our test of HfVGe. Here the interpolation may well make the lowest modes too soft."]}, "run_times": {"this_property": ["r²SCAN+rVV10 single point (6 atoms, 640 k-points): 21 s on 4 vCPUs (AMD EPYC).", "r²SCAN+rVV10 single point, 36 runs: from 11 s (6 atoms, 1,568 k-points) to 60 s (12 atoms, 784 k-points) on 16 vCPUs (AMD EPYC), summing to 18 min.", "phonopy, phonon spectrum and thermal properties from given force constants (6 atoms): 2 s on 4 vCPUs (AMD EPYC).", "phonopy, phonon density of states from given force constants (6 atoms): 2 s on 4 vCPUs (AMD EPYC).", "phonopy, phonon dispersion from given force constants (6 atoms): 1 s on 4 vCPUs (AMD EPYC).", "Together these used 4.9 vCPU-hours."]}}